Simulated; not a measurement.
{"formula": "GaS", "space_group": "P6_3/mmc", "property": "point defect", "of": {"defect": "F on S's site"}, "method": {"name": "DD-RSH-CAM supercell at one k-point, with the atoms held where r²SCAN+rVV10 left them after a search in PBEsol, and corrected for its size", "program": "VASP 6.6.1, with our DFT code for the band gap and the permittivities, and pydefect 0.10.1 for the correction", "known_error": "Seventeen donors' levels were 0.19 eV from measured ones on average, but the six deeper than 0.1 eV were 0.4 off and the worst 1.7."}, "notes": ["Charges from +1 to −1 were calculated, in a supercell of 56 atoms whose images lie 9.5 Å apart. There, at one mean-value k-point, away from Γ, VASP relaxed eight defect structures with PBEsol, and then, with r²SCAN+rVV10, the best at each charge that the defect held. A relaxation stops, often at its first step in the second functional, once it is predicted to gain under 4 meV more in the first or 8 meV in the second, and that gain is counted. One that runs out of steps may have up to 50 meV left. The size correction (after Kumagai and Oba) uses a static permittivity of 5.4 to 9.5 by axis.", "Only the nearest neighbours are listed, so longer bonds may be left out.", "The remaining notes are on the crystal's structure and ground state.", "The gap in r²SCAN+rVV10 is typically 20 to 30% too narrow, by our tests."], "caution": "Some of these results are doubtful; see the notes after them.", "structure": {"cell": {"a": 3.581, "c": 15.507}, "sites": [["Ga", "4e", 0, 0, 0.1714], ["S", "4f", "1/3", "2/3", 0.1024]], "relaxed_in": "r²SCAN+rVV10", "starting_structure": "a calculated one from the Materials Project"}, "values": {"host_band_gap_eV": 2.78, "stable_charges": [1, 0, -1], "transition_levels": [{"charges": "+1/0", "above_valence_band_eV": 1.48, "below_conduction_band_eV": 1.3}, {"charges": "0/-1", "above_valence_band_eV": 1.67, "below_conduction_band_eV": 1.1}]}, "ground_state": {"method": "r²SCAN+rVV10", "program": "our DFT code", "energy_above_hull_meV_per_atom": 0, "magnetic_order": "none"}, "notes_on_the_results": {"notes": ["VASP then ran DD-RSH-CAM on three of the defect's structures and on the perfect cell, with the atoms held. Those are the states that were stable in r²SCAN or might become so, and the hybrid hasn't tested any other charge. The valence-band top is the perfect cell's highest level, moved by r²SCAN's step from its k-point to the true top, and the gap of 2.8 eV is DD-RSH-CAM's by our DFT code. DD-RSH-CAM's share of exact exchange falls from 100% at short range to 17% at long range, which is the inverse of the crystal's electronic permittivity, and is half way between at 0.4 Å.", "As the Fermi level rises through the gap, the defect's charge goes from +1 to 0, then −1. (+1/0) lies 1.48 eV above the valence-band top and 1.30 eV below the conduction-band bottom. (0/−1) lies 1.67 eV above the valence-band top and 1.10 eV below the conduction-band bottom.", "Counting from the valence-band top, the study from r²SCAN+rVV10's energies, in HSE06's gap of 2.4 eV, has (+1/0) at 1.20 eV; (0/−1) at 1.30 eV. That puts (+1/0) 1.20 eV and (0/−1) 1.10 eV below HSE06's conduction-band bottom.", "At a charge of +1, it has 3 Ga at 2.14 to 2.18 Å, where S had 3 Ga at 2.33 Å, and lies 0.6 Å off the site. At a charge of 0, with one unpaired electron and 42% of the atoms' spin on one Ga, it has 2 Ga at 1.98 to 2.01 Å, where S had 3 Ga at 2.33 Å, and lies 0.7 Å off the site. At a charge of −1, it has 2 Ga at 1.90 to 2.13 Å, where S had 3 Ga at 2.33 Å, and lies 0.9 Å off the site.", "The charge 0 is stable by only 0.09 eV, which is within this method's error, so it may not be stable at all."]}, "run_times": {"this_property": ["Our DFT code, r²SCAN DFPT permittivity and Born charges with their ground state (8 atoms, 128 k-points, 128-point k-mesh for the density and further k-points of its own for the field's response): 19 s on 16 vCPUs (AMD EPYC).", "Our DFT code, RPA@r²SCAN dielectric matrix at one q-point with its ground state (8 atoms, 9 k-points, 718 empty bands, 150 eV screening cutoff): 8 s on 16 vCPUs (AMD EPYC).", "Our DFT code, DD-RSH-CAM single point (8 atoms, 98 k-points): 24 s on 16 vCPUs (AMD EPYC).", "Our DFT code, DD-RSH-CAM's screened stand-in single point with band energies, 2 runs (8 atoms, 98 k-points): 24 s (bands at 1 k-point) and 41 s (bands at 2 k-points) on 16 vCPUs (AMD EPYC).", "Our DFT code, r²SCAN single point, 2 runs (8 atoms): 4 s (98 k-points) and 6 s (363 k-points) on 4 vCPUs (Intel Xeon 6975P-C).", "Our DFT code, r²SCAN single point with band energies, 5 runs (8 atoms): from 4 s (98 k-points, bands at 17 k-points) to 8 s (98 k-points, bands at 15 k-points) on 4 vCPUs, summing to 27 s.", "Our DFT code, HSE06 single point with band energies, 2 runs (8 atoms, 98 k-points): 15 s (bands at 1 k-point) and 34 s (bands at 2 k-points) on 16 vCPUs.", "Our DFT code, r²SCAN DFPT Γ-point phonons, permittivity and Born charges with their ground state (8 atoms, 128 k-points, 128-point k-mesh for the density and further k-points of its own for the field's response): 15 s on 16 vCPUs (AMD EPYC).", "pydefect, finite-size charge corrections, 9 runs: 2 to 3 s each on 4 vCPUs, summing to 20 s.", "Its runs, timed or not, include those on the perfect crystal, and the semilocal search for the defect's structures."]}}